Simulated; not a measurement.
{"formula": "PbFe2(P2O7)2", "space_group": "P-1", "property": "band gap", "method": {"name": "HSE06, without phonons or spin–orbit coupling, but for the values that name the coupling", "program": "dft", "known_error": "In our tests on 44 magnetic insulators of 3d metals, HSE06 missed the measured gap, mostly an edge of absorption, by 0.7 eV on average, and was usually too wide."}, "notes": ["The least direct gap is taken within one spin.", "Excitations within a partly filled d shell can absorb light far below this gap.", "That is with the moments along c, and is only an estimate, since a magnet's band edges may be other states in the two methods.", "Coordinates of k are in the reciprocal axes of the conventional cell.", "The remaining notes are on the crystal's structure and ground state.", "r²SCAN+U can choose the wrong magnetic order, or give one to a crystal that really has none."], "structure": {"cell": {"a": 4.819, "b": 7.146, "c": 7.888, "alpha": 89.71, "beta": 87.62, "gamma": 73.23}, "sites": [["Pb", "1a", 0, 0, 0], ["Fe", "1b", 0, 0, 0.5], ["Fe", "1e", 0.5, 0.5, 0], ["P", "2i", 0.0341, 0.3816, 0.2472], ["P", "2i", 0.3827, 0.2301, 0.7021], ["O", "2i", 0.0888, 0.198, 0.3501], ["O", "2i", 0.116, 0.6465, 0.9159], ["O", "2i", 0.1831, 0.0973, 0.7063], ["O", "2i", 0.191, 0.445, 0.6501], ["O", "2i", 0.3084, 0.4374, 0.2079], ["O", "2i", 0.3781, 0.8207, 0.4318], ["O", "2i", 0.4855, 0.2426, 0.8835]], "relaxed_in": "r²SCAN+U (U = 2.5 eV on Fe)", "starting_structure": "a measured one from the Crystallography Open Database"}, "values": {"band_gap_eV": 3.73, "gap_type": "indirect", "valence_top_at": "zone-boundary point k = (0, 0.5, 0)", "conduction_bottom_at": "zone-boundary point k = (0.5, 0, 0)", "least_direct_gap_eV": 3.8, "least_direct_gap_at": "zone-boundary point k = (0, 0.5, 0)", "band_gap_with_spin_orbit_eV": 3.71, "sizes_of_the_largest_moments_within_atomic_spheres_μB": {"Fe": 4.1}}, "ground_state": {"method": "r²SCAN+U", "program": "dft", "energy_above_hull_meV_per_atom": 0, "band_gap_eV": 2.74, "band_gap_with_spin_orbit_eV": 2.72, "magnetic_order": "ferrimagnetic"}, "notes_on_the_results": {"notes": ["Both edges belong to the spin of the positive moments.", "The gap with spin–orbit coupling is HSE06's, less the 0.02 eV that the coupling takes from the gap in r²SCAN+U on this structure.", "The remaining notes are on the crystal's structure and ground state.", "Its opposed Fe moments are equal, as in an antiferromagnet, and it counts as ferrimagnetic only because no symmetry relates their sites."]}, "run_times": {"this_property": ["HSE06 single point with band energies (21 atoms, 32 k-points, bands at 5 k-points, spin-polarised): 50 s on 16 vCPUs (AMD EPYC)."]}}